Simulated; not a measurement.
{"formula": "Zr2Pt2InSb", "space_group": "I-42d", "property": "electronic permittivity and Born charges", "method": {"name": "HSE06 perturbation theory, with the ions held, on the structure from r²SCAN", "program": "dft", "known_error": "In our tests of HSE06 on 19 crystals without moments, the electronic permittivity was typically 2% from the measured one, and at worst 35% too low."}, "notes": ["The indices and the reflectance, at normal incidence, hold well below the gap and above the vibrations, and the polarisability is by Clausius and Mossotti's relation. A single permittivity is a mean over directions, and the single index and the reflectance follow from the mean electronic permittivity. The principal indices are listed lowest first, and the birefringence is their spread.", "Tensors have x along a and y in the plane of a and b, and a Born tensor is that of the atom at its site's listed position, with a row for each direction of the field.", "The structure's stability wasn't tested in HSE06.", "The values leave out spin–orbit coupling.", "The remaining notes are on the crystal's structure and ground state.", "In an intermetallic compound, boride, carbide or silicide of a transition metal, the gap in r²SCAN can be too wide as well as too narrow.", "With spin–orbit coupling a gap in r²SCAN is usually too narrow, so it needn't be nearer the real one than the gap without."], "caution": "Some of these results are doubtful; see the notes after them.", "structure": {"cell": {"a": 6.374, "c": 12.792}, "sites": [["Zr", "8c", 0, 0, 0.2454], ["Pt", "8d", 0.2548, 0.25, 0.125], ["In", "4a", 0, 0, 0], ["Sb", "4b", 0, 0, 0.5]], "relaxed_in": "r²SCAN", "starting_structure": "a calculated one from the Open Quantum Materials Database"}, "values": {"electronic_permittivity": 15.3, "refractive_index": 3.91, "principal_refractive_indices": [3.91, 3.91, 3.913], "birefringence": 0.003, "reflectance_below_the_gap": 0.351, "electronic_polarisability_Å3_per_formula_unit": 25.6, "electronic_permittivity_tensor": [[15.3, 0, 0], [0, 15.3, 0], [0, 0, 15.3]], "born_charges_e": [{"site": "Zr", "mean": 2.71, "tensor": [[2.91, 0.38, 0], [0.43, 2.55, 0], [0, 0, 2.67]]}, {"site": "Pt", "mean": -3.93, "tensor": [[-3.97, 0, 0], [0, -3.92, -0.15], [0, -0.49, -3.89]]}, {"site": "In", "mean": 1.23, "tensor": [[1.26, 0.11, 0], [-0.11, 1.26, 0], [0, 0, 1.17]]}, {"site": "Sb", "mean": 1.21, "tensor": [[1.17, -0.18, 0], [0.18, 1.17, 0], [0, 0, 1.28]]}]}, "ground_state": {"method": "r²SCAN", "program": "dft", "energy_above_hull_meV_per_atom": 0, "magnetic_order": "none"}, "notes_on_the_results": {"notes": ["Those differ slightly, which adds to the error of any difference between the runs, and can by itself fail a check.", "The field's k-mesh was a little too coarse. So HSE06's response is corrected by two thirds of the change that r²SCAN shows from that mesh to a converged one, since HSE06's electronic permittivity changed by about that share in our tests. Uncorrected, the mean electronic permittivity is 14.76.", "Where the gap without exact exchange is narrow or closed, as it is here, HSE06's electronic permittivity can be far off."]}, "run_times": {"this_property": ["HSE06 single point (12 atoms, 32 k-points): 29 s on 16 vCPUs (AMD EPYC).", "HSE06 DFPT permittivity and Born charges with their ground state (12 atoms, 32 k-points): 12 min on 32 vCPUs (AMD EPYC).", "r²SCAN DFPT permittivity and Born charges with their ground state (12 atoms, 32 k-points): 11 min on 4 vCPUs (Intel Xeon).", "r²SCAN DFPT permittivity and Born charges with their ground state (12 atoms, 5×5×5 k-mesh, further k-points of its own for the field's response): 25 s on 16 vCPUs (AMD EPYC).", "Together these used 7.6 vCPU-hours."]}}